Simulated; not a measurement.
{"title": "P in place of Si, by its depth in Si(001)-2×1, calculated in a cell of four dimers", "sort": "surface segregation", "process": "epitaxy on Si from the vapour, or its doping, pretreatment or contamination", "equation": "P (deep) + Si (shallow) → P (shallow) + Si (deep)", "surface": "Si(001)-2×1, calculated in a cell of four dimers: rows of dimers, four to a cell. It is clean.", "series": [{"series": "surface segregation, as the face changes (dopant: P; crystal: Si; cover: none)", "what_changes": "the face", "here": "(001)-2×1 in a cell of four dimers"}, {"series": "surface segregation, as the dopant changes (crystal: Si; face: (001)-2×1 in a cell of four dimers; cover: none)", "what_changes": "the dopant", "here": "P"}], "method": {"slab": "The slab has 14 atomic layers, and was built at the bulk's r²SCAN+rVV10 lattice constants. Its lowest two layers are held, as is the underside's ending of H. The top's reconstruction and cover were chosen, and weren't tested against others. The dopant was relaxed from the lattice's sites. No other form, such as an interstitial, was searched for. For this record DFT relaxed all but the 32 held atoms of the slab's 128 (Si₁₁₁PH₁₆), in a periodic cell of 10.87 by 10.87 Å at 90° (1.18 nm²) that is 32.5 Å high. Any DFT that went into making the slab beforehand, as for its lattice constants, was done in our DFT code, another plane-wave PAW code.", "dft": "Plane-wave PAW DFT in VASP 6.6.1, with a cutoff of 500 eV, a 2×2 mesh of k-points shifted from Γ by 0.5 and 0.5 of a step, Gaussian smearing of 0.02 eV and a dipole correction. The PAW datasets are VASP's H_GW, P_h and Si, whose projectors are applied in real space on slabs. Structures were converged on r²SCAN+rVV10's own forces, to 0.03 eV/Å unless a doubt says otherwise, by our optimiser, in which a learned potential only chooses the next point. Each energy is then a single point from a fresh start, with its total moment held at a whole number. Where a closed shell on a slab had orbitals that polarise easily, or a narrow gap, a start with opposed moments was tried too, and a triplet if that won, if the gap was narrow or, in r²SCAN+rVV10, if one atom had filled and empty levels close together. A molecule with a small gap was tried at other total moments. Other methods began from r²SCAN+rVV10's moments, and on a slab kept an open shell's total. The lowest state is given, and that search can miss a lower one. The values in HSE06-D3(BJ), rev-vdW-DF2 and RPBE are such single points on r²SCAN+rVV10's structures, and not those methods' own minima or saddles. RPBE has no dispersion term, so can put a state that dispersion binds, as it does a large adsorbed molecule, far too high. Short launches in RPBE start each run, seed its spins, and print the charges of r²SCAN+rVV10's orbitals, which they then hold still. Their energies and forces, of which VASP can warn, aren't used.", "search": "Each slab was relaxed by DFT from the built lattice, with no search for rebuilt forms, so a lower form may exist."}, "known_errors": ["This sort of step missed our check against measurements. Against 6 measured segregation enthalpies on Si(001) and Ge(001), r²SCAN+rVV10 was off by 0.29 eV on average (53% of their mean size), and too low in 4. On the same structures the error was 0.30 eV (53%) in HSE06-D3(BJ), 0.26 eV (47%) in rev-vdW-DF2, 0.28 eV (51%) in RPBE. Of 9 differences over 0.3 eV between those cases, r²SCAN+rVV10 had the right sign in 8, and was off by 0.39 eV (72%) on average. The references are all one laboratory's, from growth that may not have reached equilibrium, and no compound was checked. These checks, and any counts of repeated searches, are from calculations in our DFT code, another code. On our DFT code's structures for 81 cases, VASP's barriers and energies differed from that code's by a mean 0.016 eV in r²SCAN+rVV10 (1.4% of their mean size), by 0.009 eV or less in HSE06-D3(BJ) and RPBE (under 1%), and by 0.031 eV in rev-vdW-DF2 (3%). In the 38 quickest of 64 cases that were repeated whole, r²SCAN+rVV10's values differed by a median 0.013 eV (1%). But three of those searches ended with another path or site, and had values up to fourfold, or 1.5 eV, apart.", "In our DFT code, a finer k-mesh moved barriers and reaction energies by under 0.01 eV on average (under 1%), and by 0.17 eV at most.", "Segregation energies can depend more on the k-mesh than that average, where the dopant gives a carrier. A dopant can also give its carrier to the surface's own states, and its energy then needn't have levelled off by the deep reference's layer. Those tests were in our DFT code.", "Energies are electronic ones, extrapolated to no smearing, with no zero-point, thermal or entropy terms and no spin–orbit coupling. They hold for this slab and coverage, and the slab's size wasn't varied for this case."], "doubts": ["Some of these results are doubtful; see the notes after them."], "values": [{"quantity": "segregation energy to the top atomic layer", "definition": "The neutral slab's energy with the P atom there, less that with it in the ninth atomic layer, so it's negative where the shallower site is favoured. There is one P atom to 118 Å² of the face, so neither state is the dilute bulk's.", "eV": {"r²SCAN+rVV10": -1.3, "HSE06-D3(BJ)": null, "rev-vdW-DF2": -1.06, "RPBE": -1.12}, "agreement": "The slab's 2 methods with dispersion agree on the sign, and span 0.24 eV, or 18% of r²SCAN+rVV10's value. RPBE, without dispersion, has the same sign as r²SCAN+rVV10."}, {"quantity": "segregation energy to the second atomic layer", "definition": "As for the value before, at this site.", "eV": {"r²SCAN+rVV10": -0.49, "HSE06-D3(BJ)": null, "rev-vdW-DF2": -0.44, "RPBE": -0.47}, "agreement": "The slab's 2 methods with dispersion agree on the sign, and span 0.05 eV, or 10% of r²SCAN+rVV10's value. RPBE, without dispersion, has the same sign as r²SCAN+rVV10."}, {"quantity": "segregation energy to the third atomic layer (between the dimer rows)", "definition": "As for the value before, at this site.", "eV": {"r²SCAN+rVV10": -0.14, "HSE06-D3(BJ)": null, "rev-vdW-DF2": -0.11, "RPBE": -0.14}, "agreement": "The slab's 2 methods with dispersion agree on the sign, and span 0.03 eV, or 21% of r²SCAN+rVV10's value. RPBE, without dispersion, has the same sign as r²SCAN+rVV10."}, {"quantity": "segregation energy to the third atomic layer (under a dimer row)", "definition": "As for the value before, at this site.", "eV": {"r²SCAN+rVV10": -0.62, "HSE06-D3(BJ)": null, "rev-vdW-DF2": -0.54, "RPBE": -0.56}, "agreement": "The slab's 2 methods with dispersion agree on the sign, and span 0.08 eV, or 13% of r²SCAN+rVV10's value. RPBE, without dispersion, has the same sign as r²SCAN+rVV10."}, {"quantity": "segregation energy to the fourth atomic layer (between the dimer rows)", "definition": "As for the value before, at this site.", "eV": {"r²SCAN+rVV10": -0.17, "HSE06-D3(BJ)": null, "rev-vdW-DF2": -0.14, "RPBE": -0.16}, "agreement": "The slab's 2 methods with dispersion agree on the sign, and span 0.03 eV, or 18% of r²SCAN+rVV10's value. RPBE, without dispersion, has the same sign as r²SCAN+rVV10."}, {"quantity": "segregation energy to the fourth atomic layer (under a dimer row)", "definition": "As for the value before, at this site.", "eV": {"r²SCAN+rVV10": -0.65, "HSE06-D3(BJ)": null, "rev-vdW-DF2": -0.56, "RPBE": -0.57}, "agreement": "The slab's 2 methods with dispersion agree on the sign, and span 0.09 eV, or 14% of r²SCAN+rVV10's value. RPBE, without dispersion, has the same sign as r²SCAN+rVV10."}, {"quantity": "segregation energy to the sixth atomic layer", "definition": "As for the value before, at this site.", "eV": {"r²SCAN+rVV10": -0.2, "HSE06-D3(BJ)": null, "rev-vdW-DF2": -0.16, "RPBE": -0.18}, "agreement": "The slab's 2 methods with dispersion agree on the sign, and span 0.04 eV, or 20% of r²SCAN+rVV10's value. RPBE, without dispersion, has the same sign as r²SCAN+rVV10."}], "notes": ["HSE06-D3(BJ) gave no energy for the state “P in the ninth atomic layer”. Its calculation crashed, or ran out of time or memory.", "HSE06-D3(BJ)'s values, and any that build on them, are less sure for the state “P in the second atomic layer”, the state “P in the third atomic layer (between the dimer rows)”, the state “P in the third atomic layer (under a dimer row)”, the state “P in the fourth atomic layer (between the dimer rows)”, the state “P in the fourth atomic layer (under a dimer row)” and the state “P in the sixth atomic layer”, where r²SCAN+rVV10's gap is under 0.3 eV, since exact exchange on so few k-points can open a false gap.", "HSE06-D3(BJ)'s exact exchange is on VASP's coarser grid (PRECFOCK = Fast). "], "states": {"about": "All of these are r²SCAN+rVV10's, unless a key names another method. An atom's number is its place in the cell, and a bonded neighbour is any atom within about 1.3 times the sum of the covalent radii, which at a saddle can be a mere contact. An atom's moment is that within its Voronoi cell. A slab's gap and edges are those of the whole thin slab at its k-points, surface states and underside included, so they aren't the material's own. Those points omit Γ, so they can overstate even the slab's gap, and serve only to compare states. The dipole is the whole cell's, and is positive where its positive end is on top. Bader's charges are left out where their basins were doubtful, and on a slab with covalent bonds between like atoms, where their signs can mislead. Hirshfeld's are on another scale, and are usually several times smaller. ", "each": [{"state": "P in the top atomic layer", "formula": "Si₁₁₁PH₁₆", "forms_relaxed_by_dft": 2, "bonded_neighbours_Å": {"P6": "Si8 2.29, Si13 2.31, Si12 2.31"}, "hirshfeld_charges_e": {"P6": -0.1}, "moments_muB": {"cell": 1.0, "Si8": 0.61}, "gap_eV": {"r²SCAN+rVV10": 0.58, "HSE06-D3(BJ)": 0.91}, "band_edges_from_the_vacuum_eV": {"r²SCAN+rVV10": {"highest_filled": -5.32, "lowest_empty": -4.74}, "HSE06-D3(BJ)": {"highest_filled": -5.46, "lowest_empty": -4.55}}, "dipole_e_Å": -0.18, "positions_Å": "P6 5.86 5.86 24.50; Si8 7.47 7.47 24.35; Si12 6.88 4.20 23.25; Si13 4.20 6.88 23.25"}, {"state": "P in the second atomic layer", "formula": "Si₁₁₁PH₁₆", "forms_relaxed_by_dft": 5, "bonded_neighbours_Å": {"P12": "Si6 2.29, Si22 2.31, Si20 2.36, Si4 2.39"}, "hirshfeld_charges_e": {"P12": -0.02}, "moments_muB": {"cell": 1.0, "Si5": 0.33, "Si6": 0.19, "Si1": 0.12, "Si2": 0.11}, "gap_eV": {"r²SCAN+rVV10": 0.03, "HSE06-D3(BJ)": 0.14}, "band_edges_from_the_vacuum_eV": {"HSE06-D3(BJ)": {"highest_filled": -4.77, "lowest_empty": -4.63}}, "dipole_e_Å": -0.21, "positions_Å": "Si4 8.52 3.22 24.68; Si6 6.11 6.15 23.93; P12 6.93 4.16 23.16; Si20 5.44 2.74 22.02; Si22 8.19 5.44 21.71"}, {"state": "P in the third atomic layer (between the dimer rows)", "formula": "Si₁₁₁PH₁₆", "forms_relaxed_by_dft": 2, "bonded_neighbours_Å": {"P20": "Si27 2.36, Si26 2.36, Si12 2.37, Si9 2.37"}, "hirshfeld_charges_e": {"P20": 0.01}, "moments_muB": {"cell": 1.0, "Si6": 0.2, "Si1": 0.19, "Si2": 0.19, "Si5": 0.18}, "gap_eV": {"r²SCAN+rVV10": 0.03, "HSE06-D3(BJ)": 0.08}, "dipole_e_Å": -0.28, "positions_Å": "Si9 3.92 1.36 23.22; Si12 6.95 4.08 23.22; P20 5.44 2.72 22.01; Si26 6.78 1.34 20.65; Si27 4.09 4.09 20.65"}, {"state": "P in the third atomic layer (under a dimer row)", "formula": "Si₁₁₁PH₁₆", "forms_relaxed_by_dft": 2, "bonded_neighbours_Å": {"P22": "Si30 2.29, Si28 2.29, Si14 2.33, Si12 2.33"}, "hirshfeld_charges_e": {"P22": -0.01}, "moments_muB": {"cell": 1.0, "Si6": 0.26, "Si5": 0.21, "Si1": 0.15, "Si2": 0.15}, "gap_eV": {"r²SCAN+rVV10": 0.01, "HSE06-D3(BJ)": 0.07}, "dipole_e_Å": -0.25, "positions_Å": "Si12 6.97 4.15 23.19; Si14 9.33 6.72 23.19; P22 8.15 5.43 21.65; Si28 9.50 4.07 20.41; Si30 6.80 6.80 20.41"}, {"state": "P in the fourth atomic layer (between the dimer rows)", "formula": "Si₁₁₁PH₁₆", "forms_relaxed_by_dft": 2, "bonded_neighbours_Å": {"P27": "Si38 2.36, Si35 2.36, Si20 2.37, Si21 2.37"}, "hirshfeld_charges_e": {"P27": 0.01}, "moments_muB": {"cell": 1.0, "Si6": 0.2, "Si2": 0.19, "Si5": 0.19, "Si1": 0.18}, "gap_eV": {"r²SCAN+rVV10": 0.0, "HSE06-D3(BJ)": 0.03}, "dipole_e_Å": -0.36, "positions_Å": "Si20 5.43 2.73 22.03; Si21 2.72 5.43 22.03; P27 4.09 4.09 20.63; Si35 2.77 2.78 19.18; Si38 5.41 5.41 19.18"}, {"state": "P in the fourth atomic layer (under a dimer row)", "formula": "Si₁₁₁PH₁₆", "forms_relaxed_by_dft": 2, "bonded_neighbours_Å": {"P30": "Si40 2.31, Si38 2.31, Si22 2.33, Si24 2.33"}, "hirshfeld_charges_e": {"P30": -0.01}, "moments_muB": {"cell": 1.0, "Si6": 0.23, "Si1": 0.19, "Si5": 0.18, "Si2": 0.18}, "gap_eV": {"r²SCAN+rVV10": 0.0, "HSE06-D3(BJ)": 0.05}, "dipole_e_Å": -0.31, "positions_Å": "Si22 8.15 5.45 21.75; Si24 5.45 8.15 21.75; P30 6.80 6.81 20.41; Si38 5.42 5.42 19.18; Si40 8.19 8.19 19.18"}, {"state": "P in the sixth atomic layer", "formula": "Si₁₁₁PH₁₆", "forms_relaxed_by_dft": 2, "bonded_neighbours_Å": {"P44": "Si52 2.32, Si38 2.34, Si36 2.35, Si54 2.35"}, "hirshfeld_charges_e": {"P44": 0.01}, "moments_muB": {"cell": 1.0, "Si6": 0.2, "Si1": 0.18, "Si2": 0.18, "Si5": 0.17}, "gap_eV": {"r²SCAN+rVV10": 0.0, "HSE06-D3(BJ)": 0.02}, "dipole_e_Å": -0.53, "positions_Å": "Si36 8.10 2.68 19.17; Si38 5.43 5.41 19.17; P44 6.77 4.05 17.81; Si52 5.44 2.72 16.44; Si54 8.15 5.43 16.50"}, {"state": "P in the ninth atomic layer", "formula": "Si₁₁₁PH₁₆", "forms_relaxed_by_dft": 2, "bonded_neighbours_Å": {"P70": "Si59 2.34, Si76 2.34, Si77 2.34, Si62 2.35"}, "hirshfeld_charges_e": {"P70": 0.01}, "moments_muB": {"cell": 1.0, "Si1": 0.12, "Si6": 0.12, "Si5": 0.11, "Si2": 0.11}, "gap_eV": {"r²SCAN+rVV10": 0.0}, "dipole_e_Å": -0.6, "positions_Å": "Si59 4.08 4.08 15.06; Si62 6.78 6.78 15.11; P70 5.44 5.44 13.73; Si76 6.80 4.08 12.40; Si77 4.08 6.80 12.40"}]}, "notes_on_the_results": {"doubts": ["In the state “P in the second atomic layer”, the state “P in the third atomic layer (between the dimer rows)”, the state “P in the third atomic layer (under a dimer row)”, the state “P in the fourth atomic layer (between the dimer rows)”, the state “P in the fourth atomic layer (under a dimer row)”, the state “P in the sixth atomic layer” and the state “P in the ninth atomic layer” the slab has no gap over its k-points, as where a carrier spreads through it, so its total moment is only the one that was imposed. "]}, "run_times": ["r²SCAN+rVV10 relaxation in VASP, with the learned potential PET-MAD choosing the steps, 20 runs (128 atoms): 1,482 to 23,892 s each on 32 vCPUs (AMD EPYC, Intel Xeon).", "r²SCAN+rVV10 single point in VASP, after a rough start in RPBE, 19 runs (128 atoms): 1,250 to 6,386 s each on 32 vCPUs (AMD EPYC, Intel Xeon).", "rev-vdW-DF2 single point in VASP, after a rough start in RPBE, 8 runs (128 atoms): 1,035 to 2,145 s each on 32 vCPUs (AMD EPYC, Intel Xeon).", "RPBE single point in VASP, after a rough start in RPBE, 8 runs (128 atoms): 473 to 1,703 s each on 32 vCPUs (AMD EPYC, Intel Xeon).", "HSE06-D3(BJ) single point in VASP, after a rough start in RPBE, 7 runs (128 atoms): 5,339 to 30,569 s each on 32 vCPUs (AMD EPYC, Intel Xeon).", "a single point in VASP, with no result as it passed its time limit, 2 runs: 54,004 s each on 32 vCPUs (Intel Xeon)."]}